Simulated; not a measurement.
{"formula": "Ti2InGa", "space_group": "P4/mmm", "property": "plasma frequency and Fermi velocity", "method": {"name": "r²SCAN", "program": "The DFT code and BoltzTraP2 26.3.1", "known_error": "In our tests on 28 metals, its plasma frequencies missed the measured ones by 13% in the median and were mostly too high, most of all in the magnets Fe and FeSn, at 1.7 and 2.6 times the measured."}, "notes": ["BoltzTraP2 interpolated the bands from 270 irreducible k-points. The sums over the Fermi surface are at 300 K, without spin–orbit coupling. The plasma frequency is Drude's, unscreened. All electrons are taken to have one mean free path λ, which isn't calculated. Correlations that make electrons heavier are left out."], "caution": "The crystal's structure or ground state is in some doubt; see the notes after the results.", "structure": {"cell": {"a": 4.079, "c": 4.137}, "sites": [["Ti", "2e", 0, 0.5, 0.5], ["In", "1a", 0, 0, 0], ["Ga", "1c", 0.5, 0.5, 0]], "relaxed_in": "r²SCAN", "starting_structure": "a calculated one from the Alexandria database"}, "values": {"plasma_frequency_eV": 4.54, "rms_fermi_velocity_1e5_m_per_s": 4.64, "resistivity_times_mean_free_path_1e-16_ohm_m2": 11.4, "lowest_plasma_frequency_eV": 3.9, "highest_plasma_frequency_eV": 4.83, "resistivity_times_mean_free_path_along_best_axis_1e-16_ohm_m2": 10.3, "resistivity_times_mean_free_path_along_worst_axis_1e-16_ohm_m2": 14.3}, "ground_state": {"method": "r²SCAN", "program": "dft", "energy_above_hull_meV_per_atom": 64, "magnetic_order": "none"}, "notes_on_the_results": {"notes": ["The plasma frequency is 4.83 eV in the ab plane and 3.90 along c, with a root mean square of 4.54. On their own k-mesh, these sums have 0.63 states per eV and atom at the Fermi level.", "The resistivity times λ is 10.3 × 10⁻¹⁶ Ω m² in the ab plane and 14.3 along c, with a harmonic mean of 11.4.", "The remaining notes are on the crystal's structure and ground state.", "Another structure of this formula, one from OQMD in space group P4/mmm too but with its atoms arranged differently, lies 40 meV per atom below the crystal."]}, "run_times": {"this_property": ["r²SCAN single point with band energies, 3 runs (4 atoms, 600 k-points): from 7 s (bands at 112 k-points) to 51 s (bands at 320 k-points) on 4 vCPUs (Intel Xeon), summing to 67 s.", "BoltzTraP2, band interpolation and Boltzmann transport, 2 runs (4 atoms, 6 bands): 6 s (112 irreducible k-points) and 6 s (270 irreducible k-points) on 4 vCPUs (Intel Xeon).", "Together these used 5.3 vCPU-minutes."]}}